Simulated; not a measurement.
{"film": "amorphous InGaZnO₄", "defect": "two H in an oxygen vacancy", "method": "Plane-wave PAW DFT in VASP 6.6.1, with the potentials In_d, Ga_d_GW, Zn, O and H, at 450 eV, in a periodic amorphous cell of about 72 metal atoms, made self-consistent at the one k-point (¼, ¼, ¼). Each run begins with a rough one in PBEsol, which in a charged cell gives a BRMIX warning, as it starts from neutral atoms. Every run is a single point at a structure that r²SCAN relaxed in our DFT code, in a cell that a learned potential had quenched. A defect's structure is a minimum from a search about one site. It needn't be the lowest there, nor its charge the stable one. The cell has one defect for about 100 O, and a uniform background cancels any charge. Its O are matched to the perfect film's by the least movement, which also names any vacant site, and a distance from the defect is from the nearest of that site and its H. r²SCAN and LAK are meta-GGAs, and HSE06 is a screened hybrid. A quadrupole coupling, as NMR sees it, is C_Q = eQV_zz/h, where V_zz is the largest principal value in size of the electric field gradient at the nucleus, with the atoms at rest and no spin. η is that tensor's asymmetry, from 0 to 1, and near 1 the sign of C_Q means little. Q is 2.85783 for ²H, −25.58 for ¹⁷O, 772 for ¹¹⁵In, 107 for ⁷¹Ga and 122 for ⁶⁷Zn, in mb (Pyykkö, Mol. Phys. 116, 1328, 2018), the last good to 8%. The cores are frozen, so their polarisation is left out. The atoms described are any H, any hydroxyl's O, the nearest metal to any H on metal and, where electrons are trapped, the nearby metal or pair of metals whose spheres gain most s electrons in r²SCAN. Beside an H, those must also match the metals that hold the electrons in our DFT code. If that leaves no O or no metal, the most changed one is added, which is that within 4 Å whose 1s level the defect moves most, up or down. In, Ga and Zn count as bonded to O within 2.65, 2.35 and 2.5 Å, and to H within 2.45, 2.2 and 2.25, and H to O within 1.3.", "film's_making": "The film is modelled by 8 cubic, periodic and stoichiometric cells of 168 atoms, with no surface and no hydrogen of their own. A learned potential cooled each from a melt, at 10 K/ps from 1,900 to 700 K, at no pressure. r²SCAN relaxed the cells to zero pressure, though a cube keeps a shear stress of about 1 GPa, and aged them: it put a vacancy (neutral, and +2) or a proton at each O, or a hydride beside each metal atom, relaxed, undid that and relaxed again, and kept any form that was over 0.04 eV lower with no O–O or metal–metal bond. A wider search can still find lower ones. A sputtered or ALD film isn't made so, and its structure may differ.", "known_errors": "Against PySCF's r²SCAN with all electrons in 11 small molecules, the gradients at In, Ga and Zn were on average 10 to 12% too small with the usual potentials, and 2 to 4% with semicore ones, which free the next s and p shells. With either they were about 4% too small at O, and 3% too large at H. In four cells of amorphous InGaZnO₄, semicore potentials raised In's by 10%, Ga's by 9% and Zn's by 4%. No value here is corrected for that. In five defects' cells with the usual potentials, a cutoff of 600 eV or four k-points moved an element's in r²SCAN by under 1% on average. No larger cell was tried, and no second code has repeated a film.", "lab_check": "Against seven measured couplings of Zn, Ga and O in crystalline oxides and hydroxides, r²SCAN's median miss was 20%, which misses our bar of 15%, LAK's 20% and HSE06's 18%. r²SCAN's were 20 to 26% too small at three Ga, 43% at the one Zn, and up to 17% too large at three O. With semicore potentials, which we tried afterwards, its median miss was 18%. We found none at In or H, or in a film.", "series": "Quadrupole couplings: pairs of H in oxygen vacancies in amorphous InGaZnO₄", "cell": {"name": "cell 7, site 140", "atoms_with_no_defect": "In24 Ga24 Zn24 O96", "side_Å": 12.85, "film's_density_g/cm³": 5.84}, "charge": "0", "hydrogen_is": "two H on metals", "metals_about_the_vacant_site_in_the_perfect_film": "In2Ga", "atoms_within_4_Å_of_the_defect_or_described_below,_by_their_numbers_in_this_cell,_xyz_in_Å": "the vacant site: 1.26 0.59 0.49; H 167: 0.00 0.00 0.00; H 168: 1.87 1.00 0.72; Ga 27: 3.09 0.17 1.16; In 19: 0.08 -0.56 1.60; O 150: -1.00 -2.23 -0.77; O 153: 2.70 3.41 1.24; O 143: 2.26 -1.28 2.15; O 146: -2.44 0.66 -0.96; O 72: -0.06 1.02 -2.56; O 102: 4.17 1.20 2.24; Ga 33: -2.25 1.55 0.64; O 122: -0.74 2.66 0.61; O 166: 4.19 -0.40 -0.21; O 76: 2.27 2.73 -1.54; O 165: -2.23 0.13 1.84; In 13: 0.18 2.63 -1.28; Ga 37: -2.41 -1.16 -1.19; O 139: 0.19 0.10 3.54; Ga 45: 4.53 2.84 1.28; O 125: -0.37 -2.53 2.12; O 158: 1.84 -1.54 -2.37; Ga 32: 1.19 -0.08 -3.32; Zn 51: 0.32 -2.76 -2.17; Ga 24: -0.46 -3.49 0.55; Zn 59: -2.16 1.25 -2.84; In 11: 2.62 4.58 -0.45; In 21: 2.25 4.07 3.13; O 85: 0.24 3.78 3.00; Zn 57: 1.79 -0.59 4.36", "about_this_form": ["The film doesn't go back once this defect is undone, so its changes include a lasting rearrangement."], "nuclei": [{"nucleus": "²H of atom 167", "is": "an H on metal", "neighbours_(and_how_many_O_each_metal_has)": "In at 1.69 Å (4 O); nearest O at 2.56 and 2.70 Å; H at 2.24 Å", "C_Q_MHz": {"r²SCAN": 0.065, "LAK": 0.068, "HSE06": 0.065}, "η": {"r²SCAN": 0.04, "LAK": 0.04, "HSE06": 0.04}}, {"nucleus": "²H of atom 168", "is": "an H on metal", "neighbours_(and_how_many_O_each_metal_has)": "Ga at 1.54 Å (3 O); nearest O at 2.60 and 2.72 Å; H at 2.24 Å", "C_Q_MHz": {"r²SCAN": 0.081, "LAK": 0.085, "HSE06": 0.082}, "η": {"r²SCAN": 0.11, "LAK": 0.11, "HSE06": 0.11}}, {"nucleus": "¹⁷O of atom 125", "is": "the most changed O within 4 Å", "neighbours_(and_how_many_O_each_metal_has)": "Ga at 1.85 Å (5 O), Zn at 2.02 Å (4 O), In at 2.09 Å (4 O)", "from_the_defect_Å": 3.32, "in_the_perfect_film": "Ga at 1.88 Å (5 O), Zn at 1.93 Å (5 O), In at 2.13 Å (6 O)", "moved_from_there_Å": 0.31, "in_the_perfect_film_in_r²SCAN": {"C_Q_MHz": 4.26, "η": 0.49}, "C_Q_MHz": {"r²SCAN": 5.15, "LAK": 4.89, "HSE06": 5.32}, "η": {"r²SCAN": 0.54, "LAK": 0.57, "HSE06": 0.51}}, {"nucleus": "¹¹⁵In of atom 19", "is": "the nearest metal to an H on metal", "neighbours": "O at 2.05, 2.09, 2.36 and 2.43 Å; H at 1.69 Å; nearest metal Ga at 3.12 Å", "from_the_defect_Å": 1.69, "in_the_perfect_film": "O at 2.08, 2.11, 2.13, 2.14, 2.29 and 2.45 Å; nearest metal Ga at 2.98 Å", "moved_from_there_Å": 0.13, "in_the_perfect_film_in_r²SCAN": {"C_Q_MHz": 311, "η": 0.28}, "C_Q_MHz": {"r²SCAN": -570, "LAK": -561, "HSE06": -597}, "η": {"r²SCAN": 0.53, "LAK": 0.53, "HSE06": 0.53}}, {"nucleus": "⁷¹Ga of atom 27", "is": "the nearest metal to an H on metal", "neighbours": "O at 1.84, 1.84 and 1.94 Å; H at 1.54 Å; nearest metal Ga at 3.04 Å", "from_the_defect_Å": 1.54, "in_the_perfect_film": "O at 1.82, 1.83, 1.85 and 1.91 Å; nearest metal In at 3.09 Å", "moved_from_there_Å": 0.19, "in_the_perfect_film_in_r²SCAN": {"C_Q_MHz": -15.8, "η": 0.94}, "C_Q_MHz": {"r²SCAN": -25.9, "LAK": -25.8, "HSE06": -26.5}, "η": {"r²SCAN": 0.53, "LAK": 0.55, "HSE06": 0.54}}], "other_atoms_within_4_Å": {"columns": "the atom (and its neighbours), its distance from the defect in Å, C_Q in MHz in the perfect film in r²SCAN, the same here in r²SCAN, LAK and HSE06, and η here in r²SCAN", "rows": ["O 150 (Ga2Zn, was InGa2) 2.56 3.84 5.53 5.21 5.67 0.70", "O 153 (In2Ga) 2.60 3.98 4.85 4.55 5.06 0.09", "O 143 (InGa2Zn) 2.69 4.33 -4.40 -4.18 -4.56 0.56", "O 146 (Ga2Zn) 2.70 5.05 5.27 4.92 5.45 0.73", "O 72 (InGaZn) 2.76 5.18 5.00 4.66 5.21 0.67", "O 102 (InGa2) 2.76 5.18 4.87 4.52 5.09 0.34", "Ga 33 (4 O) 2.81 -9.8 -8.4 -8.4 -8.7 0.16", "O 122 (InGa2) 2.83 7.09 6.39 6.07 6.56 0.18", "O 166 (In2Ga) 2.86 5.21 5.13 4.69 5.43 0.22", "O 76 (In3) 2.87 4.79 -4.71 -4.43 -4.91 0.92", "O 165 (In2GaZn) 2.90 2.90 3.30 3.12 3.40 0.79", "In 13 (5 O, was 4 O) 2.91 178 269 267 284 0.46", "Ga 37 (4 O) 2.93 -15.7 -10.0 -10.1 -10.5 0.62", "O 139 (In2Zn) 3.27 4.74 4.99 4.62 5.29 0.46", "Ga 45 (5 O) 3.28 15.4 13.2 13.1 13.7 0.22", "O 158 (InGaZn) 3.37 5.85 5.92 5.42 6.19 0.50", "Ga 32 (4 O) 3.53 -12.5 16.1 16.0 16.7 0.95", "Zn 51 (4 O) 3.53 15.0 20.8 21.0 20.9 0.15", "Ga 24 (5 O) 3.56 16.3 -20.3 -20.5 -21.2 0.93", "Zn 59 (5 O) 3.78 11.3 18.5 19.0 18.7 0.40", "In 11 (6 O) 3.84 318 280 277 293 0.61", "In 21 (5 O) 3.92 44 -145 -145 -155 0.60", "O 85 (InGaZn) 3.94 4.91 4.66 4.28 4.88 0.58", "Zn 57 (5 O) 3.98 13.4 22.2 22.7 22.8 0.69"]}, "run_times": ["r²SCAN ground state, with core levels and field gradients, in VASP, 2 runs (168 to 169 atoms): 541 to 571 s each on 16 vCPUs (AMD EPYC, Intel Xeon).", "LAK ground state, with core levels and field gradients, in VASP (169 atoms): 783 s on 16 vCPUs (AMD EPYC).", "HSE06 ground state, with core levels and field gradients, in VASP (169 atoms): 3,504 s on 16 vCPUs (AMD EPYC)."]}